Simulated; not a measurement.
{"formula": "Mg3RhAg2", "space_group": "P-3m1", "property": "electric field gradients and quadrupole couplings", "method": {"name": "r²SCAN", "program": "dft", "known_error": "In our tests on 74 crystals, 83 quadrupole couplings of various elements lay typically 10% from the measured ones, and within 25% four times in five, though small ones can be far off."}, "notes": ["The gradients are for atoms at rest. Vzz is the tensor's principal value of largest size. A coupling is the size of eQVzz/h, for the isotope's tabulated quadrupole moment Q (Stone, IAEA, INDC(NDS)-0833, 2021). A site's number counts its element's sites in the structure's order."], "caution": "Some of these results are doubtful; see the notes after them.", "values": {"sites": {"Mg1": {"Vzz_1e21_V_per_m2": 0.66, "asymmetry": 0.0, "Vzz_axis": "along c (towards a neighbouring Ag)", "isotope": "25Mg", "quadrupole_coupling_size_MHz": 3.18, "highest_NQR_line_MHz": 0.955}, "Mg2": {"Vzz_1e21_V_per_m2": 0.04, "asymmetry": 0.0, "Vzz_axis": "along c (along its bonds to Ag and Rh)", "isotope": "25Mg", "quadrupole_coupling_size_MHz": 0.197, "highest_NQR_line_MHz": 0.059}, "Mg3": {"Vzz_1e21_V_per_m2": -0.58, "asymmetry": 0.0, "Vzz_axis": "along c (along its bonds to Ag and Rh)", "isotope": "25Mg", "quadrupole_coupling_size_MHz": 2.8, "highest_NQR_line_MHz": 0.841}, "Rh": {"Vzz_1e21_V_per_m2": -0.72, "asymmetry": 0.0}, "Ag1": {"Vzz_1e21_V_per_m2": 0.42, "asymmetry": 0.0}, "Ag2": {"Vzz_1e21_V_per_m2": 1.59, "asymmetry": 0.0}, "Ag3": {"Vzz_1e21_V_per_m2": -0.68, "asymmetry": 0.0}}}, "structure": {"cell": {"a": 4.543, "c": 11.226}, "sites": [["Mg", "2c", 0, 0, 0.2415], ["Mg", "2d", "1/3", "2/3", 0.0823], ["Mg", "2d", "1/3", "2/3", 0.5915], ["Rh", "2d", "1/3", "2/3", 0.8368], ["Ag", "1a", 0, 0, 0], ["Ag", "1b", 0, 0, 0.5], ["Ag", "2d", "1/3", "2/3", 0.3268]], "relaxed_in": "r²SCAN", "starting_structure": "a calculated one from the Alexandria database"}, "ground_state": {"method": "r²SCAN", "program": "dft", "energy_above_hull_meV_per_atom": 17, "magnetic_order": "none"}, "notes_on_the_results": {"notes": ["At Mg2, a coarser mesh of k-points changes the gradient by 23%.", "At Rh, Ag1, Ag2 and Ag3, a coarser mesh of k-points may change the gradient by up to a quarter, or by 0.04 × 10²¹ V/m² where it is small.", "The remaining notes are on the crystal's structure and ground state.", "Another structure of this formula, one from Alexandria in space group P4/mmm, lies 15 meV per atom below the crystal."]}, "run_times": {"this_property": ["r²SCAN single point with electric field gradients (12 atoms, 1,125 k-points): 8 s on 16 vCPUs (Intel Xeon).", "r²SCAN single point with electric field gradients (12 atoms, 605 k-points): 35 s on 4 vCPUs (Intel Xeon).", "Together these used 4.5 vCPU-minutes."]}}